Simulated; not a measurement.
{"material": "amorphous Ge₀.₉Hf₀.₁O₂ on GaN", "family": "amorphous insulators on GaN and silicon carbide", "design": {"channel": "GaN", "host": "Ge", "guest": "Hf", "share": 0.1, "nitrogen": 0}, "what": "band alignment of amorphous Ge₀.₉Hf₀.₁O₂ on GaN(0001)", "method": "The line-up is the mean of 10 stacks in r²SCAN, and the insulator's edges are the median of 6 vibrating cells in dielectric-dependent PBE0. All were quenched with the learned potential PET-MAD. The channel's edges are HSE06's, with spin–orbit coupling. The code is our DFT code, but for the channel's lattice and spin–orbit shift and the permittivity, which are VASP's. The interfaces are abrupt, with no interlayer. A stack has a gap if r²SCAN gives it over 0.3 eV at its one k-point. The others are averaged in, and the barriers are unsound if they are the majority. The optical permittivity is from r²SCAN in VASP.", "check_against_measurements": {"summary": "Barriers for holes were compared with 18 photoemission values from three groups, mostly of simple oxides on GaN. A change of insulator within one group's values was 0.63 eV off, against 1.03 eV for predicting no change, but among the metal oxides alone it was hardly better than predicting no change. Barriers for electrons failed the same check (1.6 eV off, no better than no change), and oxynitrides, the interface's own dipole and the other properties are unchecked.", "properties": {"barrier for holes": {"bar": "missed, with an error in a change of 0.63 eV, where 0.5 was allowed and predicting no change gives 1.03", "least_change_taken_as_resolved": "0.65 eV"}}, "failed": {"barrier for electrons": "an error in a change of 1.63 eV, against a bar of 0.50 and 1.60 for predicting no change"}}, "known_limit": "Against 12 measured cases on GaN and SiC, ten of this method's conduction edges were within about 0.8 eV, as often high as low. MgO's was about 3 eV too low, and that of an oxide of Al and Ti 1.5 eV too high. So a change in the barrier for electrons between insulators was no better than predicting none.", "caveats": ["By our own rule, a cell is partly crystallised if its cations' strongest Bragg peak is over half a perfect crystal's. Glassy ones have 0.15 to 0.4 of it, and some lie between.", "The hybrid's gaps of these glasses can miss those of real films by about 2 eV either way. Silica's is 9.9 eV against a measured 8.9 (Afanas'ev and Stesmans, 2000), and MgO's barriers on GaN are 2.3 eV for holes and 0.1 for electrons, against a measured 1.2 and 2.8 (Supardan and colleagues, 2019)."], "percent_of_stacks_with_a_gap": 100.0, "channel_gap_ev": 3.154, "values": {"electron_barrier_ev": 1.203, "hole_barrier_ev": 2.398, "insulator_gap_ev": 6.754, "density_g_cm3": 3.778, "optical_permittivity": 2.525}, "standard_errors_of_sampling": {"electron_barrier_ev": 0.144, "hole_barrier_ev": 0.133, "insulator_gap_ev": 0.174, "density_g_cm3": 0.088, "optical_permittivity": 0.059}, "partly_crystallised_but_counted_with_the_rest": {"stacks": "0 of 10", "cells_of_the_glass": "0 of 6"}, "definitions": "The barrier for holes is the channel's valence edge less the insulator's, and that for electrons is the insulator's conduction edge less the channel's. By our own rule, the glass's valence edge passes over one filled level for every 20 anions, which in oxides usually puts it 0.2 to 0.7 eV under the highest, and with nitrogen can put it further. Its conduction edge passes over up to as many empty levels that are spread over fewer than ten atoms.", "run_times": ["r²SCAN and HSE06 on the channel's crystal in our DFT code (4 atoms): 11 s on 16 vCPUs (Intel Xeon).", "melt, quench and vibrations of the glass with PET-MAD, 6 runs (114 atoms): 2,131 to 3,121 s each on 4 vCPUs (AMD EPYC).", "r²SCAN relaxation of the glass in our DFT code, 6 runs (114 atoms): 159 to 600 s each on 16 vCPUs (AMD EPYC, Intel Xeon).", "levels of the glass in our DFT code, once with HSE06 and twice with dielectric-dependent PBE0, 6 runs (114 atoms): 840 to 1,752 s each on 16 vCPUs (Intel Xeon).", "melt and quench of the insulator on the channel with PET-MAD, 10 runs (297 atoms): 1,336 to 2,138 s each on 16 vCPUs (AMD EPYC).", "r²SCAN relaxation of the stack in our DFT code, 10 runs (387 atoms): 383 to 816 s each on 16 vCPUs (AMD EPYC, Intel Xeon)."]}